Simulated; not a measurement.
{"formula": "Sb2O5", "space_group": "C2/c", "property": "relaxed structure and ground state", "method": {"name": "r²SCAN", "program": "ABINIT 10.8.3", "in_general": "The crystal is relaxed with density functional theory in ABINIT, a plane-wave PAW code, using r²SCAN, a meta-GGA functional, with spin. DFT starts from a learned potential's guess (PET-MAD or PET-OMat) where that lies near the starting structure, and from the starting structure too where the guess goes far. A few collinear magnetic orders are tried wherever a moment survives, and the relaxation keeps the starting symmetry unless such an order lowers it. All this is at 0 K, for perfectly ordered crystals, without zero-point energy, spin–orbit coupling, a Hubbard U or long-range dispersion forces. ABINIT's PAW files are the JTH set, which was made with PBE.", "caveats": ["With this program's PAW files, the formation energies of some oxides, nitrides and fluorides lay 0.04 to 0.07 eV per atom from another program's in tests.", "This is the usual monoclinic Sb₂O₅. An early report has it as cubic."]}, "values": {"volume_Å3_per_atom": 11.49, "density_g_per_cm3": 6.68, "formation_energy_eV_per_atom": -1.425, "band_gap_eV": 1.39, "least_direct_gap_eV": 1.43, "magnetic_order": "none"}, "structure": {"cell": {"a": 12.688, "b": 4.798, "c": 5.44, "beta": 103.75}, "sites": [["Sb", "8f", 0.1379, 0.2413, 0.2805], ["O", "4e", 0, 0.4186, 0.25], ["O", "8f", 0.1035, 0.0841, 0.9518], ["O", "8f", 0.2025, 0.4211, 0.623]], "relaxed_in": "r²SCAN", "starting_structure": "a measured one from the Crystallography Open Database", "before_relaxation": {"space_group": "C2/c", "cell": {"a": 12.646, "b": 4.782, "c": 5.425, "beta": 103.91}, "sites": [["Sb", "8f", 0.1378, 0.2409, 0.2798], ["O", "4e", 0, 0.4194, 0.25], ["O", "8f", 0.1029, 0.0853, 0.949], ["O", "8f", 0.2029, 0.4201, 0.6248]]}}, "measured": ["Measured at an unlisted temperature: a = 12.646 Å, b = 4.782 Å, c = 5.425 Å and β = 103.91° (Jansen, Acta Crystallographica B, 1979; COD 9011205). The relaxed volume is 1.0% larger. In the measured cell, the relaxed fractional coordinates put every atom within 0.02 Å of its measured place."], "notes_on_the_results": {"notes": ["Relaxed Sb₂O₅: space group C2/c, 14 atoms in the primitive cell, 11.49 Å³ per atom, 6.68 g/cm³", "Neighbours: Sb has 6 O at 1.89 to 2.12 Å [SbO₆ octahedron, uneven bonds, angles 77 to 96°]. O1 has 2 Sb at 1.92 Å (127° apart). O2 has 2 Sb at 1.89 and 1.92 Å (139° apart). O3 has 3 Sb (1 at 2.04, 1 at 2.09 and 1 at 2.12 Å). The shortest Sb–Sb distance is 3.25 Å.", "Formation energy: −1.425 eV per atom, from rhombohedral Sb (space group R-3m) and O₂ molecules.", "Magnetism: no moments survive from a start with parallel spins.", "Band gap (r²SCAN): 1.39 eV, indirect, from a point near k = (0.23, 0, −0.15) to Γ. At their nearest, the two edges' k-points lie 0.19 Å⁻¹ apart. The least direct gap is 1.43 eV, at Γ. Here k is in the reciprocal axes of the conventional cell."]}, "run_times": {"this_calculation": ["ABINIT, r²SCAN single point, 2 runs (14 atoms): 3.3 min (36 k-points, spin-polarised, light settings) and 3.6 min (120 k-points) on 16 vCPUs (AMD EPYC).", "The learned potential PET-OMat, finite-difference Hessian to precondition DFT's relaxation (14 atoms): 14 s on 4 vCPUs (AMD EPYC).", "ABINIT, r²SCAN relaxation (14 atoms, 36 k-points, 3 steps): 4.2 min on 16 vCPUs (AMD EPYC).", "ABINIT, r²SCAN single point with band energies (14 atoms, 60 k-points, bands at 149 k-points): 3.9 min on 16 vCPUs (AMD EPYC).", "Together these used 4.0 vCPU-hours."]}}